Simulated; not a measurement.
{"formula": "Ag2Al2Te3S", "space_group": "C2", "property": "Bader charges", "method": {"name": "r²SCAN+rVV10, with Bader's analysis of the density", "program": "our DFT code", "known_error": "In our tests on over 100 crystals, our DFT code's and VASP's mean charges of an element differed by 0.01 e in the median, and by about 0.3 e at most, in perchlorates, where our DFT code's match a calculation with all the electrons."}, "notes": ["A Bader charge is not an oxidation state: in a salt it's usually smaller, and in an alloy it also counts how the atoms share the space.", "Our own script averages the atoms' charges, and gives any maximum of the density on a bond between two like atoms of a non-metal or metalloid to those atoms.", "The values leave out spin–orbit coupling.", "The remaining notes are on the crystal's structure and ground state.", "r²SCAN+rVV10 puts Cu's and Ag's filled d levels too high, so such a compound's gap is typically 0.6 to 1.1 eV too narrow, and can close."], "structure": {"cell": {"a": 12.931, "b": 6.252, "c": 6.12, "beta": 116.75}, "sites": [["Ag", "4c", 0.1121, 0, 0.8313], ["Al", "4c", 0.1183, 0.4647, 0.3849], ["Te", "2a", 0, 0.7032, 0], ["Te", "4c", 0.2476, 0.2207, 0.2635], ["S", "2b", 0, 0.2751, 0.5]], "relaxed_in": "r²SCAN+rVV10", "starting_structure": "a calculated one, made by putting other elements into a structure from the Materials Project or the Crystallography Open Database and relaxing it with the learned potential PET-OMat"}, "values": {"mean_charges_e": {"Ag": 0.24, "Al": 2.1, "Te": -1.1, "S": -1.39}, "mean_basin_volumes_Å3": {"Ag": 23.9, "Al": 7.4, "Te": 42.6, "S": 30.5}}, "ground_state": {"method": "r²SCAN+rVV10", "program": "our DFT code", "energy_above_hull_meV_per_atom": 37, "magnetic_order": "none"}, "run_times": {"this_property": ["Our DFT code, r²SCAN+rVV10 single point with Bader charges (8 atoms, 180 k-points): 44 s on 4 vCPUs (Intel Xeon)."]}}